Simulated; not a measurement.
{"material": "amorphous Ga₀.₉Lu₀.₁O₁.₅ on 4H-SiC", "family": "amorphous insulators on GaN and silicon carbide", "design": {"channel": "4H-SiC", "host": "Ga", "guest": "Lu", "share": 0.1, "nitrogen": 0}, "what": "one periodic stack of amorphous Ga₀.₉Lu₀.₁O₁.₅ and 4H-SiC(0001), with two interfaces", "formula": "Ga40Lu4C120H24O78Si120", "method": "Quenched from the melt with the learned potential PET-MAD, and partly relaxed in r²SCAN with the channel's inner planes held. The barriers use this stack's line-up, HSE06 edges for the channel, and dielectric-dependent PBE0 edges for the vibrating glass. The channel is two mirrored halves, whose backs are capped with hydrogen and face each other across a gap.", "check_against_measurements": {"summary": "Barriers for holes were compared with 18 photoemission values from three groups, mostly of simple oxides on GaN. A change of insulator within one group's values was 0.63 eV off, against 1.03 eV for predicting no change, but among the metal oxides alone it was hardly better than predicting no change. Barriers for electrons failed the same check (1.6 eV off, no better than no change), and oxynitrides, the interface's own dipole and the other properties are unchecked.", "properties": {"barrier for holes": {"bar": "missed, with an error in a change of 0.63 eV, where 0.5 was allowed and predicting no change gives 1.03", "least_change_taken_as_resolved": "0.65 eV"}}, "failed": {"barrier for electrons": "an error in a change of 1.63 eV, against a bar of 0.50 and 1.60 for predicting no change"}}, "known_limit": "Against 12 measured cases on GaN and SiC, ten of this method's conduction edges were within about 0.8 eV, as often high as low. MgO's was about 3 eV too low, and that of an oxide of Al and Ti 1.5 eV too high. So a change in the barrier for electrons between insulators was no better than predicting none.", "caveats": ["By our own rule, a cell is partly crystallised if its cations' strongest Bragg peak is over half a perfect crystal's. Glassy ones have 0.15 to 0.4 of it, and some lie between.", "The hybrid's gaps of these glasses can miss those of real films by about 2 eV either way. Silica's is 9.9 eV against a measured 8.9 (Afanas'ev and Stesmans, 2000), and MgO's barriers on GaN are 2.3 eV for holes and 0.1 for electrons, against a measured 1.2 and 2.8 (Supardan and colleagues, 2019)."], "quench_ps": 13.8, "partly_crystallised": false, "strongest_bragg_peak_of_the_cations": 0.35, "barriers_ev": {"electrons": -0.822, "holes": 2.379}, "r2scan_gap_at_one_k_point_ev": 1.899, "largest_force_left_ev_angstrom": 0.117, "structure_from_learned_potential": {"lattice_angstrom": [[9.228, 5.328, 0.0], [-9.228, 5.328, 0.0], [0.0, 0.0, 45.048]], "sites_fractional": [["Si", 0.0022, 0.5028, 0.6075], ["Si", 0.1668, 0.8311, 0.6079], ["Si", 0.0006, 0.0056, 0.6082], ["Si", 0.1672, 0.3332, 0.6075], ["Si", 0.3313, 0.6661, 0.6087], ["Si", 0.3296, 0.1684, 0.6083], ["Si", 0.5015, 0.5082, 0.6098], ["Si", 0.669, 0.8368, 0.6085], ["Si", 0.5047, 0.0045, 0.6088], ["Si", 0.668, 0.3328, 0.6079], ["Si", 0.8309, 0.6656, 0.6069], ["Si", 0.8309, 0.1681, 0.6085], ["C", 0.1676, 0.6669, 0.5935], ["C", 0.3341, 0.0016, 0.595], ["C", 0.1662, 0.1681, 0.5932], ["C", 0.3341, 0.5018, 0.5945], ["C", 0.4997, 0.8337, 0.5955], ["C", 0.5005, 0.3376, 0.5962], ["C", 0.6666, 0.6694, 0.5941], ["C", 0.833, 0.0027, 0.5941], ["C", 0.6672, 0.1685, 0.5934], ["C", 0.8342, 0.5007, 0.5938], ["C", 0.9999, 0.8349, 0.5953], ["C", 0.9999, 0.3344, 0.5949], ["Si", 0.167, 0.6666, 0.5521], ["Si", 0.3336, 0.0003, 0.5528], ["Si", 0.1665, 0.1668, 0.552], ["Si", 0.3338, 0.5004, 0.5526], ["Si", 0.4998, 0.8333, 0.553], ["Si", 0.4999, 0.3343, 0.5532], ["Si", 0.6662, 0.667, 0.5524], ["Si", 0.8331, 0.0005, 0.5525], ["Si", 0.6667, 0.1668, 0.5522], ["Si", 0.8334, 0.4999, 0.5521], ["Si", 0.0, 0.8338, 0.5527], ["Si", 0.9997, 0.3333, 0.5526], ["C", 0.1667, 0.5, 0.5386], ["C", 0.3333, 0.8333, 0.5386], ["C", 0.1667, 1.0, 0.5386], ["C", 0.3333, 0.3333, 0.5386], ["C", 0.5, 0.6667, 0.5386], ["C", 0.5, 0.1667, 0.5386], ["C", 0.6667, 0.5, 0.5386], ["C", 0.8333, 0.8333, 0.5386], ["C", 0.6667, 1.0, 0.5386], ["C", 0.8333, 0.3333, 0.5386], ["C", 0.0, 0.6667, 0.5386], ["C", 0.0, 0.1667, 0.5386], ["Si", 0.1667, 0.5, 0.4965], ["Si", 0.3333, 0.8333, 0.4965], ["Si", 0.1667, 1.0, 0.4965], ["Si", 0.3333, 0.3333, 0.4965], ["Si", 0.5, 0.6667, 0.4965], ["Si", 0.5, 0.1667, 0.4965], ["Si", 0.6667, 0.5, 0.4965], ["Si", 0.8333, 0.8333, 0.4965], ["Si", 0.6667, 1.0, 0.4965], ["Si", 0.8333, 0.3333, 0.4965], ["Si", 0.0, 0.6667, 0.4965], ["Si", 0.0, 0.1667, 0.4965], ["C", 0.1667, 0.6667, 0.4825], ["C", 0.3333, 0.0, 0.4825], ["C", 0.1667, 0.1667, 0.4825], ["C", 0.3333, 0.5, 0.4825], ["C", 0.5, 0.8333, 0.4825], ["C", 0.5, 0.3333, 0.4825], ["C", 0.6667, 0.6667, 0.4825], ["C", 0.8333, 0.0, 0.4825], ["C", 0.6667, 0.1667, 0.4825], ["C", 0.8333, 0.5, 0.4825], ["C", 0.0, 0.8333, 0.4825], ["C", 0.0, 0.3333, 0.4825], ["Si", 0.1667, 0.6667, 0.4406], ["Si", 0.3333, 0.0, 0.4406], ["Si", 0.1667, 0.1667, 0.4406], ["Si", 0.3333, 0.5, 0.4406], ["Si", 0.5, 0.8333, 0.4406], ["Si", 0.5, 0.3333, 0.4406], ["Si", 0.6667, 0.6667, 0.4406], ["Si", 0.8333, 0.0, 0.4406], ["Si", 0.6667, 0.1667, 0.4406], ["Si", 0.8333, 0.5, 0.4406], ["Si", 0.0, 0.8333, 0.4406], ["Si", 0.0, 0.3333, 0.4406], ["C", 1.0, 0.5, 0.4268], ["C", 0.1667, 0.8333, 0.4268], ["C", 0.0, 0.0, 0.4268], ["C", 0.1667, 0.3333, 0.4268], ["C", 0.3333, 0.6667, 0.4268], ["C", 0.3333, 0.1667, 0.4268], ["C", 0.5, 0.5, 0.4268], ["C", 0.6667, 0.8333, 0.4268], ["C", 0.5, 1.0, 0.4268], ["C", 0.6667, 0.3333, 0.4268], ["C", 0.8333, 0.6667, 0.4268], ["C", 0.8333, 0.1667, 0.4268], ["Si", 1.0, 0.5, 0.3848], ["Si", 0.1667, 0.8333, 0.3848], ["Si", 0.0, 0.0, 0.3848], ["Si", 0.1667, 0.3333, 0.3848], ["Si", 0.3333, 0.6667, 0.3848], ["Si", 0.3333, 0.1667, 0.3848], ["Si", 0.5, 0.5, 0.3848], ["Si", 0.6667, 0.8333, 0.3848], ["Si", 0.5, 1.0, 0.3848], ["Si", 0.6667, 0.3333, 0.3848], ["Si", 0.8333, 0.6667, 0.3848], ["Si", 0.8333, 0.1667, 0.3848], ["C", 0.1667, 0.6667, 0.3708], ["C", 0.3333, 0.0, 0.3708], ["C", 0.1667, 0.1667, 0.3708], ["C", 0.3333, 0.5, 0.3708], ["C", 0.5, 0.8333, 0.3708], ["C", 0.5, 0.3333, 0.3708], ["C", 0.6667, 0.6667, 0.3708], ["C", 0.8333, 0.0, 0.3708], ["C", 0.6667, 0.1667, 0.3708], ["C", 0.8333, 0.5, 0.3708], ["C", 0.0, 0.8333, 0.3708], ["C", 0.0, 0.3333, 0.3708], ["H", 0.1667, 0.6667, 0.347], ["H", 0.3333, 0.0, 0.347], ["H", 0.1667, 0.1667, 0.347], ["H", 0.3333, 0.5, 0.347], ["H", 0.5, 0.8333, 0.347], ["H", 0.5, 0.3333, 0.347], ["H", 0.6667, 0.6667, 0.347], ["H", 0.8333, 0.0, 0.347], ["H", 0.6667, 0.1667, 0.347], ["H", 0.8333, 0.5, 0.347], ["H", 0.0, 0.8333, 0.347], ["H", 0.0, 0.3333, 0.347], ["Si", 0.9998, 0.5027, 0.0005], ["Si", 0.1624, 0.8317, 0.0001], ["Si", 0.9979, 0.0023, 0.998], ["Si", 0.1688, 0.3367, 0.999], ["Si", 0.3311, 0.6699, 0.0005], ["Si", 0.3311, 0.1639, 0.9987], ["Si", 0.4976, 0.5029, 0.9996], ["Si", 0.6625, 0.8353, 0.0], ["Si", 0.4987, 0.0021, 0.0002], ["Si", 0.6664, 0.3366, 0.9996], ["Si", 0.8301, 0.6694, 0.9991], ["Si", 0.8322, 0.1694, 0.0017], ["C", 0.1649, 0.6672, 0.0144], ["C", 0.3307, 0.9986, 0.0139], ["C", 0.1654, 0.1674, 0.0128], ["C", 0.3331, 0.5035, 0.0139], ["C", 0.4982, 0.8353, 0.0142], ["C", 0.4981, 0.3349, 0.0127], ["C", 0.6645, 0.6688, 0.0136], ["C", 0.8314, 0.0008, 0.0135], ["C", 0.6648, 0.1692, 0.0144], ["C", 0.8331, 0.5037, 0.0137], ["C", 0.9974, 0.8355, 0.0133], ["C", 0.0009, 0.3361, 0.014], ["Si", 0.1663, 0.6667, 0.0561], ["Si", 0.3327, 0.9998, 0.0557], ["Si", 0.1663, 0.1665, 0.0551], ["Si", 0.3333, 0.5004, 0.0558], ["Si", 0.4997, 0.8336, 0.056], ["Si", 0.4995, 0.3336, 0.0552], ["Si", 0.6663, 0.667, 0.0557], ["Si", 0.8332, 0.9999, 0.0557], ["Si", 0.6661, 0.1671, 0.056], ["Si", 0.8334, 0.5008, 0.0557], ["Si", 0.9996, 0.834, 0.0554], ["Si", 0.0005, 0.334, 0.0559], ["C", 0.1667, 0.5, 0.0697], ["C", 0.3333, 0.8333, 0.0697], ["C", 0.1667, 1.0, 0.0697], ["C", 0.3333, 0.3333, 0.0697], ["C", 0.5, 0.6667, 0.0697], ["C", 0.5, 0.1667, 0.0697], ["C", 0.6667, 0.5, 0.0697], ["C", 0.8333, 0.8333, 0.0697], ["C", 0.6667, 1.0, 0.0697], ["C", 0.8333, 0.3333, 0.0697], ["C", 0.0, 0.6667, 0.0697], ["C", 0.0, 0.1667, 0.0697], ["Si", 0.1667, 0.5, 0.1118], ["Si", 0.3333, 0.8333, 0.1118], ["Si", 0.1667, 1.0, 0.1118], ["Si", 0.3333, 0.3333, 0.1118], ["Si", 0.5, 0.6667, 0.1118], ["Si", 0.5, 0.1667, 0.1118], ["Si", 0.6667, 0.5, 0.1118], ["Si", 0.8333, 0.8333, 0.1118], ["Si", 0.6667, 1.0, 0.1118], ["Si", 0.8333, 0.3333, 0.1118], ["Si", 0.0, 0.6667, 0.1118], ["Si", 0.0, 0.1667, 0.1118], ["C", 0.1667, 0.6667, 0.1258], ["C", 0.3333, 0.0, 0.1258], ["C", 0.1667, 0.1667, 0.1258], ["C", 0.3333, 0.5, 0.1258], ["C", 0.5, 0.8333, 0.1258], ["C", 0.5, 0.3333, 0.1258], ["C", 0.6667, 0.6667, 0.1258], ["C", 0.8333, 0.0, 0.1258], ["C", 0.6667, 0.1667, 0.1258], ["C", 0.8333, 0.5, 0.1258], ["C", 0.0, 0.8333, 0.1258], ["C", 0.0, 0.3333, 0.1258], ["Si", 0.1667, 0.6667, 0.1677], ["Si", 0.3333, 0.0, 0.1677], ["Si", 0.1667, 0.1667, 0.1677], ["Si", 0.3333, 0.5, 0.1677], ["Si", 0.5, 0.8333, 0.1677], ["Si", 0.5, 0.3333, 0.1677], ["Si", 0.6667, 0.6667, 0.1677], ["Si", 0.8333, 0.0, 0.1677], ["Si", 0.6667, 0.1667, 0.1677], ["Si", 0.8333, 0.5, 0.1677], ["Si", 0.0, 0.8333, 0.1677], ["Si", 0.0, 0.3333, 0.1677], ["C", 1.0, 0.5, 0.1815], ["C", 0.1667, 0.8333, 0.1815], ["C", 0.0, 0.0, 0.1815], ["C", 0.1667, 0.3333, 0.1815], ["C", 0.3333, 0.6667, 0.1815], ["C", 0.3333, 0.1667, 0.1815], ["C", 0.5, 0.5, 0.1815], ["C", 0.6667, 0.8333, 0.1815], ["C", 0.5, 1.0, 0.1815], ["C", 0.6667, 0.3333, 0.1815], ["C", 0.8333, 0.6667, 0.1815], ["C", 0.8333, 0.1667, 0.1815], ["Si", 1.0, 0.5, 0.2236], ["Si", 0.1667, 0.8333, 0.2236], ["Si", 0.0, 0.0, 0.2236], ["Si", 0.1667, 0.3333, 0.2236], ["Si", 0.3333, 0.6667, 0.2236], ["Si", 0.3333, 0.1667, 0.2236], ["Si", 0.5, 0.5, 0.2236], ["Si", 0.6667, 0.8333, 0.2236], ["Si", 0.5, 1.0, 0.2236], ["Si", 0.6667, 0.3333, 0.2236], ["Si", 0.8333, 0.6667, 0.2236], ["Si", 0.8333, 0.1667, 0.2236], ["C", 0.1667, 0.6667, 0.2376], ["C", 0.3333, 0.0, 0.2376], ["C", 0.1667, 0.1667, 0.2376], ["C", 0.3333, 0.5, 0.2376], ["C", 0.5, 0.8333, 0.2376], ["C", 0.5, 0.3333, 0.2376], ["C", 0.6667, 0.6667, 0.2376], ["C", 0.8333, 0.0, 0.2376], ["C", 0.6667, 0.1667, 0.2376], ["C", 0.8333, 0.5, 0.2376], ["C", 0.0, 0.8333, 0.2376], ["C", 0.0, 0.3333, 0.2376], ["H", 0.1667, 0.6667, 0.2613], ["H", 0.3333, 0.0, 0.2613], ["H", 0.1667, 0.1667, 0.2613], ["H", 0.3333, 0.5, 0.2613], ["H", 0.5, 0.8333, 0.2613], ["H", 0.5, 0.3333, 0.2613], ["H", 0.6667, 0.6667, 0.2613], ["H", 0.8333, 0.0, 0.2613], ["H", 0.6667, 0.1667, 0.2613], ["H", 0.8333, 0.5, 0.2613], ["H", 0.0, 0.8333, 0.2613], ["H", 0.0, 0.3333, 0.2613], ["O", 0.5197, 0.3396, 0.8583], ["Lu", 0.5129, 0.3448, 0.7091], ["Ga", 0.3777, 0.368, 0.8396], ["Ga", 0.6087, 0.1052, 0.8886], ["O", 0.9853, 0.9965, 0.9617], ["O", 0.738, 0.0683, 0.6983], ["O", 0.3772, 0.7187, 0.8119], ["O", 0.6393, 0.9796, 0.9102], ["Ga", 0.8824, 0.2815, 0.833], ["Ga", 0.8314, 0.3393, 0.9465], ["O", 0.9705, 0.7796, 0.7379], ["O", 0.9725, 0.0461, 0.7547], ["O", 0.2195, 0.1679, 0.8563], ["O", 0.1681, 0.0191, 0.694], ["O", 0.0096, 0.1597, 0.6928], ["Ga", 0.163, 0.6565, 0.9386], ["O", 0.9992, 0.5039, 0.9631], ["O", 0.1678, 0.8324, 0.8427], ["Ga", 0.3632, 0.4001, 0.7762], ["O", 0.4115, 0.2958, 0.7518], ["Ga", 0.1967, 0.168, 0.8967], ["O", 0.3423, 0.8672, 0.9206], ["Ga", 0.3565, 0.8656, 0.8335], ["O", 0.1885, 0.5135, 0.9153], ["O", 0.3509, 0.3343, 0.9134], ["O", 0.8187, 0.1609, 0.6448], ["Ga", 0.2604, 0.8352, 0.7374], ["O", 0.9557, 0.3263, 0.7386], ["O", 0.4917, 0.5235, 0.805], ["O", 0.1708, 0.8162, 0.6439], ["O", 0.7045, 0.1979, 0.8528], ["O", 0.976, 0.6614, 0.69], ["O", 0.1927, 0.528, 0.6932], ["Ga", 0.3108, 0.6657, 0.7747], ["O", 0.7605, 0.4586, 0.7553], ["Ga", 0.2221, 0.8348, 0.8854], ["O", 0.1767, 0.3319, 0.6437], ["Ga", 0.1694, 0.1757, 0.6724], ["Ga", 0.3121, 0.4851, 0.6674], ["O", 0.5315, 0.1965, 0.9121], ["Ga", 0.4951, 0.8441, 0.9376], ["O", 0.202, 0.0026, 0.9091], ["Ga", 0.132, 0.4817, 0.7313], ["O", 0.5052, 0.5402, 0.6467], ["O", 0.8515, 0.2825, 0.9102], ["O", 0.6747, 0.5684, 0.7009], ["Ga", 0.6814, 0.1833, 0.676], ["O", 0.2691, 0.8182, 0.6981], ["Ga", 0.3764, 0.0499, 0.9365], ["O", 0.771, 0.0963, 0.763], ["O", 0.8343, 0.1791, 0.9654], ["O", 0.3261, 0.6787, 0.9636], ["Ga", 0.839, 0.4992, 0.664], ["O", 0.1485, 0.6438, 0.7533], ["O", 0.6491, 0.8329, 0.9629], ["Ga", 0.4342, 0.156, 0.7735], ["Ga", 0.4043, 0.6409, 0.8788], ["Ga", 0.5281, 0.3635, 0.8996], ["O", 0.4264, 0.8334, 0.7525], ["Ga", 0.0598, 0.9377, 0.7632], ["O", 0.4762, 0.6654, 0.9183], ["Ga", 0.655, 0.6676, 0.94], ["O", 0.0029, 0.0261, 0.644], ["O", 0.3316, 0.1496, 0.9631], ["O", 0.0645, 0.6966, 0.9085], ["O", 0.685, 0.8403, 0.6451], ["O", 0.5126, 0.1629, 0.6934], ["Ga", 0.5725, 0.9848, 0.7731], ["Ga", 0.3219, 0.4697, 0.9368], ["Ga", 0.6916, 0.6895, 0.6683], ["O", 0.519, 0.0196, 0.6446], ["O", 0.0163, 0.9441, 0.8044], ["Ga", 0.7392, 0.726, 0.8799], ["O", 0.437, 0.027, 0.8622], ["Ga", 0.8379, 0.5764, 0.7225], ["O", 0.4606, 0.0167, 0.8039], ["O", 0.2818, 0.4953, 0.7574], ["O", 0.8102, 0.6431, 0.6435], ["Ga", 0.8975, 0.1337, 0.7258], ["O", 0.4974, 0.5184, 0.9627], ["O", 0.8325, 0.8543, 0.6893], ["O", 0.3127, 0.648, 0.6455], ["O", 0.3198, 0.4654, 0.8626], ["O", 0.797, 0.8297, 0.9161], ["O", 0.5925, 0.7255, 0.8576], ["Lu", 0.3392, 0.0031, 0.6702], ["O", 0.3106, 0.1614, 0.6442], ["Ga", 0.8513, 0.0122, 0.7879], ["O", 0.6802, 0.3433, 0.9635], ["Ga", 0.7843, 0.2883, 0.7592], ["O", 0.2572, 0.2674, 0.8051], ["Ga", 0.8449, 0.0219, 0.6689], ["O", 0.6626, 0.5574, 0.9052], ["O", 0.147, 0.8117, 0.9639], ["Ga", 0.162, 0.6647, 0.6706], ["Lu", 0.9983, 0.832, 0.9319], ["O", 0.6599, 0.8703, 0.7943], ["O", 0.035, 0.1844, 0.9019], ["O", 0.5819, 0.1531, 0.7532], ["O", 0.3307, 0.7539, 0.868], ["Ga", 0.0401, 0.3641, 0.8931], ["Ga", 0.9816, 0.7845, 0.832], ["O", 0.818, 0.6756, 0.9626], ["Ga", 0.5362, 0.19, 0.8372], ["O", 0.2525, 0.9821, 0.7594], ["Ga", 0.74, 0.4632, 0.7976], ["O", 0.4979, 0.9978, 0.9638], ["O", 0.6858, 0.3342, 0.6441], ["O", 0.8333, 0.3497, 0.7994], ["O", 0.1807, 0.3485, 0.9634], ["O", 0.0036, 0.5161, 0.6443], ["O", 0.3306, 0.3492, 0.6906], ["O", 0.9207, 0.8248, 0.8661], ["O", 0.7801, 0.3864, 0.6979], ["O", 0.8261, 0.6363, 0.8141], ["Ga", 0.9988, 0.8523, 0.6979], ["O", 0.551, 0.2985, 0.8033], ["Ga", 0.5514, 0.7085, 0.8175], ["Ga", 0.0972, 0.1262, 0.8257], ["Lu", 0.8516, 0.0531, 0.9297], ["O", 0.9311, 0.1378, 0.8199], ["O", 0.0283, 0.4053, 0.8551]]}, "structure_after_r2scan": {"lattice_angstrom": [[9.228, 5.328, 0.0], [-9.228, 5.328, 0.0], [0.0, 0.0, 45.048]], "sites_fractional": [["Si", 0.0023, 0.501, 0.6077], ["Si", 0.1677, 0.8296, 0.6081], ["Si", 0.0015, 0.0038, 0.6082], ["Si", 0.1676, 0.3314, 0.6076], ["Si", 0.3313, 0.664, 0.6088], ["Si", 0.3298, 0.1661, 0.6085], ["Si", 0.5017, 0.5062, 0.6099], ["Si", 0.6696, 0.8346, 0.6087], ["Si", 0.5044, 0.0021, 0.6084], ["Si", 0.6691, 0.331, 0.6083], ["Si", 0.8306, 0.6632, 0.6075], ["Si", 0.8315, 0.1654, 0.6081], ["C", 0.1676, 0.6653, 0.5937], ["C", 0.3343, 1.0, 0.595], ["C", 0.1668, 0.1667, 0.5933], ["C", 0.3343, 0.5, 0.5946], ["C", 0.5001, 0.8319, 0.5957], ["C", 0.5012, 0.3357, 0.5967], ["C", 0.667, 0.6676, 0.5944], ["C", 0.8336, 0.0004, 0.5941], ["C", 0.6674, 0.1667, 0.5935], ["C", 0.8343, 0.4991, 0.5941], ["C", 0.9999, 0.8328, 0.5957], ["C", 0.0003, 0.3329, 0.5951], ["Si", 0.167, 0.6662, 0.5522], ["Si", 0.3335, 1.0, 0.5528], ["Si", 0.1666, 0.1666, 0.5521], ["Si", 0.3338, 0.5001, 0.5526], ["Si", 0.4999, 0.8329, 0.553], ["Si", 0.5001, 0.334, 0.5533], ["Si", 0.6663, 0.6667, 0.5525], ["Si", 0.8332, 1.0, 0.5524], ["Si", 0.6667, 0.1666, 0.5522], ["Si", 0.8335, 0.4997, 0.5523], ["Si", 0.9999, 0.8333, 0.5529], ["Si", 0.9999, 0.3331, 0.5527], ["C", 0.1667, 0.5, 0.5386], ["C", 0.3333, 0.8333, 0.5386], ["C", 0.1667, 1.0, 0.5386], ["C", 0.3333, 0.3333, 0.5386], ["C", 0.5, 0.6667, 0.5386], ["C", 0.5, 0.1667, 0.5386], ["C", 0.6667, 0.5, 0.5386], ["C", 0.8333, 0.8333, 0.5386], ["C", 0.6667, 1.0, 0.5386], ["C", 0.8333, 0.3333, 0.5386], ["C", 0.0, 0.6667, 0.5386], ["C", 0.0, 0.1667, 0.5386], ["Si", 0.1667, 0.5, 0.4965], ["Si", 0.3333, 0.8333, 0.4965], ["Si", 0.1667, 1.0, 0.4965], ["Si", 0.3333, 0.3333, 0.4965], ["Si", 0.5, 0.6667, 0.4965], ["Si", 0.5, 0.1667, 0.4965], ["Si", 0.6667, 0.5, 0.4965], ["Si", 0.8333, 0.8333, 0.4965], ["Si", 0.6667, 1.0, 0.4965], ["Si", 0.8333, 0.3333, 0.4965], ["Si", 0.0, 0.6667, 0.4965], ["Si", 0.0, 0.1667, 0.4965], ["C", 0.1667, 0.6667, 0.4825], ["C", 0.3333, 0.0, 0.4825], ["C", 0.1667, 0.1667, 0.4825], ["C", 0.3333, 0.5, 0.4825], ["C", 0.5, 0.8333, 0.4825], ["C", 0.5, 0.3333, 0.4825], ["C", 0.6667, 0.6667, 0.4825], ["C", 0.8333, 0.0, 0.4825], ["C", 0.6667, 0.1667, 0.4825], ["C", 0.8333, 0.5, 0.4825], ["C", 0.0, 0.8333, 0.4825], ["C", 0.0, 0.3333, 0.4825], ["Si", 0.1667, 0.6667, 0.4406], ["Si", 0.3333, 0.0, 0.4406], ["Si", 0.1667, 0.1667, 0.4406], ["Si", 0.3333, 0.5, 0.4406], ["Si", 0.5, 0.8333, 0.4406], ["Si", 0.5, 0.3333, 0.4406], ["Si", 0.6667, 0.6667, 0.4406], ["Si", 0.8333, 0.0, 0.4406], ["Si", 0.6667, 0.1667, 0.4406], ["Si", 0.8333, 0.5, 0.4406], ["Si", 0.0, 0.8333, 0.4406], ["Si", 0.0, 0.3333, 0.4406], ["C", 1.0, 0.5, 0.4268], ["C", 0.1667, 0.8333, 0.4268], ["C", 0.0, 0.0, 0.4268], ["C", 0.1667, 0.3333, 0.4268], ["C", 0.3333, 0.6667, 0.4268], ["C", 0.3333, 0.1667, 0.4268], ["C", 0.5, 0.5, 0.4268], ["C", 0.6667, 0.8333, 0.4268], ["C", 0.5, 1.0, 0.4268], ["C", 0.6667, 0.3333, 0.4268], ["C", 0.8333, 0.6667, 0.4268], ["C", 0.8333, 0.1667, 0.4268], ["Si", 1.0, 0.5, 0.3848], ["Si", 0.1667, 0.8333, 0.3848], ["Si", 0.0, 0.0, 0.3848], ["Si", 0.1667, 0.3333, 0.3848], ["Si", 0.3333, 0.6667, 0.3848], ["Si", 0.3333, 0.1667, 0.3848], ["Si", 0.5, 0.5, 0.3848], ["Si", 0.6667, 0.8333, 0.3848], ["Si", 0.5, 1.0, 0.3848], ["Si", 0.6667, 0.3333, 0.3848], ["Si", 0.8333, 0.6667, 0.3848], ["Si", 0.8333, 0.1667, 0.3848], ["C", 0.1667, 0.6667, 0.3708], ["C", 0.3333, 0.0, 0.3708], ["C", 0.1667, 0.1667, 0.3708], ["C", 0.3333, 0.5, 0.3708], ["C", 0.5, 0.8333, 0.3708], ["C", 0.5, 0.3333, 0.3708], ["C", 0.6667, 0.6667, 0.3708], ["C", 0.8333, 0.0, 0.3708], ["C", 0.6667, 0.1667, 0.3708], ["C", 0.8333, 0.5, 0.3708], ["C", 0.0, 0.8333, 0.3708], ["C", 0.0, 0.3333, 0.3708], ["H", 0.1667, 0.6667, 0.347], ["H", 0.3333, 0.0, 0.347], ["H", 0.1667, 0.1667, 0.347], ["H", 0.3333, 0.5, 0.347], ["H", 0.5, 0.8333, 0.347], ["H", 0.5, 0.3333, 0.347], ["H", 0.6667, 0.6667, 0.347], ["H", 0.8333, 0.0, 0.347], ["H", 0.6667, 0.1667, 0.347], ["H", 0.8333, 0.5, 0.347], ["H", 0.0, 0.8333, 0.347], ["H", 0.0, 0.3333, 0.347], ["Si", 0.0002, 0.5002, 0.0007], ["Si", 0.1632, 0.8294, 0.0003], ["Si", 0.9988, 0.9999, 0.9983], ["Si", 0.1691, 0.334, 0.9992], ["Si", 0.3316, 0.6673, 0.0007], ["Si", 0.3319, 0.1616, 0.9987], ["Si", 0.4981, 0.5002, 0.9999], ["Si", 0.6631, 0.8329, 0.0003], ["Si", 0.4992, 0.9997, 0.0006], ["Si", 0.6674, 0.3344, 0.9996], ["Si", 0.8304, 0.6669, 0.9995], ["Si", 0.8324, 0.1668, 0.0018], ["C", 0.1653, 0.665, 0.0144], ["C", 0.3312, 0.9967, 0.014], ["C", 0.1661, 0.1654, 0.0128], ["C", 0.3333, 0.5012, 0.014], ["C", 0.4987, 0.8331, 0.0142], ["C", 0.4987, 0.3326, 0.0126], ["C", 0.6648, 0.6666, 0.0137], ["C", 0.8319, 0.9987, 0.0135], ["C", 0.6653, 0.167, 0.0144], ["C", 0.8337, 0.5017, 0.0137], ["C", 0.9981, 0.8333, 0.0133], ["C", 0.0011, 0.3338, 0.0139], ["Si", 0.1663, 0.6661, 0.0561], ["Si", 0.3327, 0.9993, 0.0557], ["Si", 0.1665, 0.1661, 0.0551], ["Si", 0.3333, 0.5001, 0.0558], ["Si", 0.4997, 0.8332, 0.056], ["Si", 0.4996, 0.333, 0.0552], ["Si", 0.6663, 0.6666, 0.0557], ["Si", 0.8332, 0.9995, 0.0557], ["Si", 0.666, 0.1667, 0.056], ["Si", 0.8335, 0.5005, 0.0557], ["Si", 0.9997, 0.8335, 0.0555], ["Si", 0.0006, 0.3336, 0.0558], ["C", 0.1667, 0.5, 0.0697], ["C", 0.3333, 0.8333, 0.0697], ["C", 0.1667, 1.0, 0.0697], ["C", 0.3333, 0.3333, 0.0697], ["C", 0.5, 0.6667, 0.0697], ["C", 0.5, 0.1667, 0.0697], ["C", 0.6667, 0.5, 0.0697], ["C", 0.8333, 0.8333, 0.0697], ["C", 0.6667, 1.0, 0.0697], ["C", 0.8333, 0.3333, 0.0697], ["C", 0.0, 0.6667, 0.0697], ["C", 0.0, 0.1667, 0.0697], ["Si", 0.1667, 0.5, 0.1118], ["Si", 0.3333, 0.8333, 0.1118], ["Si", 0.1667, 1.0, 0.1118], ["Si", 0.3333, 0.3333, 0.1118], ["Si", 0.5, 0.6667, 0.1118], ["Si", 0.5, 0.1667, 0.1118], ["Si", 0.6667, 0.5, 0.1118], ["Si", 0.8333, 0.8333, 0.1118], ["Si", 0.6667, 1.0, 0.1118], ["Si", 0.8333, 0.3333, 0.1118], ["Si", 0.0, 0.6667, 0.1118], ["Si", 0.0, 0.1667, 0.1118], ["C", 0.1667, 0.6667, 0.1258], ["C", 0.3333, 0.0, 0.1258], ["C", 0.1667, 0.1667, 0.1258], ["C", 0.3333, 0.5, 0.1258], ["C", 0.5, 0.8333, 0.1258], ["C", 0.5, 0.3333, 0.1258], ["C", 0.6667, 0.6667, 0.1258], ["C", 0.8333, 0.0, 0.1258], ["C", 0.6667, 0.1667, 0.1258], ["C", 0.8333, 0.5, 0.1258], ["C", 0.0, 0.8333, 0.1258], ["C", 0.0, 0.3333, 0.1258], ["Si", 0.1667, 0.6667, 0.1677], ["Si", 0.3333, 0.0, 0.1677], ["Si", 0.1667, 0.1667, 0.1677], ["Si", 0.3333, 0.5, 0.1677], ["Si", 0.5, 0.8333, 0.1677], ["Si", 0.5, 0.3333, 0.1677], ["Si", 0.6667, 0.6667, 0.1677], ["Si", 0.8333, 0.0, 0.1677], ["Si", 0.6667, 0.1667, 0.1677], ["Si", 0.8333, 0.5, 0.1677], ["Si", 0.0, 0.8333, 0.1677], ["Si", 0.0, 0.3333, 0.1677], ["C", 1.0, 0.5, 0.1815], ["C", 0.1667, 0.8333, 0.1815], ["C", 0.0, 0.0, 0.1815], ["C", 0.1667, 0.3333, 0.1815], ["C", 0.3333, 0.6667, 0.1815], ["C", 0.3333, 0.1667, 0.1815], ["C", 0.5, 0.5, 0.1815], ["C", 0.6667, 0.8333, 0.1815], ["C", 0.5, 1.0, 0.1815], ["C", 0.6667, 0.3333, 0.1815], ["C", 0.8333, 0.6667, 0.1815], ["C", 0.8333, 0.1667, 0.1815], ["Si", 1.0, 0.5, 0.2236], ["Si", 0.1667, 0.8333, 0.2236], ["Si", 0.0, 0.0, 0.2236], ["Si", 0.1667, 0.3333, 0.2236], ["Si", 0.3333, 0.6667, 0.2236], ["Si", 0.3333, 0.1667, 0.2236], ["Si", 0.5, 0.5, 0.2236], ["Si", 0.6667, 0.8333, 0.2236], ["Si", 0.5, 1.0, 0.2236], ["Si", 0.6667, 0.3333, 0.2236], ["Si", 0.8333, 0.6667, 0.2236], ["Si", 0.8333, 0.1667, 0.2236], ["C", 0.1667, 0.6667, 0.2376], ["C", 0.3333, 0.0, 0.2376], ["C", 0.1667, 0.1667, 0.2376], ["C", 0.3333, 0.5, 0.2376], ["C", 0.5, 0.8333, 0.2376], ["C", 0.5, 0.3333, 0.2376], ["C", 0.6667, 0.6667, 0.2376], ["C", 0.8333, 0.0, 0.2376], ["C", 0.6667, 0.1667, 0.2376], ["C", 0.8333, 0.5, 0.2376], ["C", 0.0, 0.8333, 0.2376], ["C", 0.0, 0.3333, 0.2376], ["H", 0.1667, 0.6667, 0.2613], ["H", 0.3333, 0.0, 0.2613], ["H", 0.1667, 0.1667, 0.2613], ["H", 0.3333, 0.5, 0.2613], ["H", 0.5, 0.8333, 0.2613], ["H", 0.5, 0.3333, 0.2613], ["H", 0.6667, 0.6667, 0.2613], ["H", 0.8333, 0.0, 0.2613], ["H", 0.6667, 0.1667, 0.2613], ["H", 0.8333, 0.5, 0.2613], ["H", 0.0, 0.8333, 0.2613], ["H", 0.0, 0.3333, 0.2613], ["O", 0.5239, 0.3276, 0.8585], ["Lu", 0.5214, 0.3454, 0.7077], ["Ga", 0.3836, 0.3565, 0.8394], ["Ga", 0.6136, 0.099, 0.8892], ["O", 0.9868, 0.9916, 0.9619], ["O", 0.7384, 0.0619, 0.6977], ["O", 0.3821, 0.7076, 0.8122], ["O", 0.6433, 0.9742, 0.9111], ["Ga", 0.8857, 0.2691, 0.8331], ["Ga", 0.8332, 0.3345, 0.9466], ["O", 0.9724, 0.7738, 0.7383], ["O", 0.9787, 0.0395, 0.7544], ["O", 0.2233, 0.1602, 0.8561], ["O", 0.1693, 0.0175, 0.695], ["O", 0.0108, 0.1575, 0.6929], ["Ga", 0.1656, 0.649, 0.939], ["O", 0.0012, 0.5, 0.9631], ["O", 0.1734, 0.8228, 0.843], ["Ga", 0.3685, 0.3915, 0.7759], ["O", 0.4219, 0.2927, 0.751], ["Ga", 0.201, 0.161, 0.8967], ["O", 0.3471, 0.8627, 0.9208], ["Ga", 0.3621, 0.8541, 0.8343], ["O", 0.194, 0.5063, 0.9151], ["O", 0.3549, 0.3287, 0.9131], ["O", 0.8176, 0.1537, 0.6445], ["Ga", 0.2701, 0.8286, 0.7378], ["O", 0.9571, 0.3207, 0.7384], ["O", 0.4971, 0.5142, 0.8046], ["O", 0.1758, 0.8163, 0.6442], ["O", 0.7084, 0.1869, 0.853], ["O", 0.9825, 0.6622, 0.6898], ["O", 0.195, 0.5248, 0.6936], ["Ga", 0.3179, 0.6565, 0.775], ["O", 0.7661, 0.4555, 0.7569], ["Ga", 0.2291, 0.8291, 0.8859], ["O", 0.1779, 0.3293, 0.6439], ["Ga", 0.171, 0.1742, 0.6724], ["Ga", 0.3138, 0.4826, 0.6675], ["O", 0.5359, 0.1904, 0.9126], ["Ga", 0.4982, 0.8388, 0.9382], ["O", 0.2063, 0.9971, 0.9094], ["Ga", 0.1349, 0.4752, 0.7315], ["O", 0.5051, 0.5377, 0.647], ["O", 0.8561, 0.2785, 0.9104], ["O", 0.6719, 0.5754, 0.703], ["Ga", 0.6708, 0.1586, 0.6724], ["O", 0.2758, 0.8147, 0.6985], ["Ga", 0.3807, 0.0449, 0.9372], ["O", 0.7759, 0.0874, 0.7628], ["O", 0.8346, 0.1745, 0.9654], ["O", 0.3282, 0.6749, 0.9637], ["Ga", 0.8413, 0.4965, 0.6647], ["O", 0.156, 0.6382, 0.7538], ["O", 0.6508, 0.8287, 0.963], ["Ga", 0.4403, 0.1522, 0.7728], ["Ga", 0.409, 0.6308, 0.8793], ["Ga", 0.5326, 0.3564, 0.8998], ["O", 0.4338, 0.8256, 0.7533], ["Ga", 0.0672, 0.9327, 0.7629], ["O", 0.4803, 0.659, 0.9186], ["Ga", 0.6572, 0.6626, 0.9403], ["O", 0.0051, 0.0244, 0.6441], ["O", 0.3328, 0.1452, 0.9631], ["O", 0.0701, 0.6909, 0.9087], ["O", 0.6871, 0.838, 0.6453], ["O", 0.5199, 0.1594, 0.6931], ["Ga", 0.5788, 0.9771, 0.774], ["Ga", 0.3252, 0.4615, 0.9373], ["Ga", 0.692, 0.6879, 0.669], ["O", 0.5171, 0.0152, 0.6446], ["O", 0.0217, 0.9331, 0.8042], ["Ga", 0.7454, 0.7191, 0.8802], ["O", 0.4399, 0.0165, 0.8631], ["Ga", 0.8363, 0.574, 0.7233], ["O", 0.4699, 0.0058, 0.8053], ["O", 0.2834, 0.4846, 0.7576], ["O", 0.8069, 0.6368, 0.6442], ["Ga", 0.8974, 0.1267, 0.7257], ["O", 0.4985, 0.514, 0.9629], ["O", 0.8373, 0.8527, 0.6895], ["O", 0.3123, 0.6448, 0.6456], ["O", 0.3289, 0.4598, 0.8611], ["O", 0.8012, 0.8236, 0.9161], ["O", 0.5988, 0.7192, 0.8579], ["Lu", 0.3372, 1.0, 0.6713], ["O", 0.3106, 0.1566, 0.6445], ["Ga", 0.8561, 0.0021, 0.7874], ["O", 0.6826, 0.3401, 0.9635], ["Ga", 0.7878, 0.2832, 0.7592], ["O", 0.2647, 0.2539, 0.8043], ["Ga", 0.8486, 0.0173, 0.6686], ["O", 0.6657, 0.5503, 0.9054], ["O", 0.1494, 0.8083, 0.9641], ["Ga", 0.164, 0.6619, 0.6707], ["Lu", 0.0024, 0.827, 0.9323], ["O", 0.6663, 0.861, 0.7949], ["O", 0.0395, 0.1771, 0.9023], ["O", 0.5872, 0.1442, 0.754], ["O", 0.3347, 0.7432, 0.8686], ["Ga", 0.044, 0.3562, 0.8934], ["Ga", 0.9874, 0.7741, 0.8325], ["O", 0.8192, 0.6722, 0.9628], ["Ga", 0.5393, 0.1762, 0.8373], ["O", 0.26, 0.9756, 0.7598], ["Ga", 0.7431, 0.4529, 0.7985], ["O", 0.4989, 0.9934, 0.9641], ["O", 0.6906, 0.3292, 0.6447], ["O", 0.8357, 0.3382, 0.7998], ["O", 0.1818, 0.3439, 0.9635], ["O", 0.0043, 0.5132, 0.6448], ["O", 0.332, 0.3456, 0.6907], ["O", 0.9266, 0.8176, 0.8661], ["O", 0.7752, 0.3995, 0.7], ["O", 0.8282, 0.6233, 0.8162], ["Ga", 0.0016, 0.8478, 0.6981], ["O", 0.553, 0.2864, 0.8037], ["Ga", 0.5569, 0.6984, 0.818], ["Ga", 0.1029, 0.1162, 0.8252], ["Lu", 0.8558, 0.0476, 0.9304], ["O", 0.9374, 0.1286, 0.8193], ["O", 0.0326, 0.3914, 0.8551]]}, "definitions": "The barrier for holes is the channel's valence edge less the insulator's, and that for electrons is the insulator's conduction edge less the channel's. By our own rule, the glass's valence edge passes over one filled level for every 20 anions, which in oxides usually puts it 0.2 to 0.7 eV under the highest, and with nitrogen can put it further. Its conduction edge passes over up to as many empty levels that are spread over fewer than ten atoms.", "run_times": ["r²SCAN and HSE06 on the channel's crystal (8 atoms): 8 s on 16 vCPUs (Intel Xeon).", "melt, quench and vibrations of the glass with PET-MAD, 6 runs (120 atoms): 2,137 to 2,236 s each on 4 vCPUs (AMD EPYC).", "r²SCAN relaxation of the glass in the DFT code, 6 runs (120 atoms): 237 to 424 s each on 16 vCPUs (AMD EPYC, Intel Xeon).", "levels of the glass in the DFT code, once with HSE06 and twice with dielectric-dependent PBE0, 6 runs (120 atoms): 476 to 861 s each on 16 vCPUs (AMD EPYC, Intel Xeon).", "melt and quench of the insulator on the channel with PET-MAD, 10 runs (290 atoms): 1,416 to 2,298 s each on 16 vCPUs (AMD EPYC).", "r²SCAN relaxation of the stack in the DFT code, 10 runs (386 atoms): 205 to 427 s each on 16 vCPUs (Intel Xeon)."]}